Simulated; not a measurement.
{"formula": "SrYIn", "space_group": "I4/mmm", "property": "Bader charges", "method": {"name": "r²SCAN, with Bader's analysis of the density", "program": "our DFT code", "known_error": "In our tests on over 100 crystals, our DFT code's and VASP's mean charges of an element differed by 0.01 e in the median, and by about 0.3 e at most, in perchlorates, where our DFT code's match a calculation with all the electrons."}, "notes": ["A Bader charge is not an oxidation state: in a salt it's usually smaller, and in an alloy it also counts how the atoms share the space.", "Our own script averages the atoms' charges, and gives any maximum of the density on a bond between two like atoms of a non-metal or metalloid to those atoms.", "Electrons between the atoms, as in an electride, count as an atom's unless the density has a maximum there."], "values": {"mean_charges_e": {"Sr": 1.27, "Y": 0.95, "In": -2.2}, "mean_basin_volumes_Å3": {"Sr": 25.6, "Y": 25.7, "In": 56.2}}, "structure": {"cell": {"a": 5.196, "c": 15.947}, "sites": [["Sr", "4e", 0, 0, 0.1766], ["Y", "4c", 0, 0.5, 0], ["In", "4e", 0, 0, 0.3874]], "relaxed_in": "r²SCAN", "starting_structure": "a calculated one from the Alexandria database"}, "ground_state": {"method": "r²SCAN", "program": "our DFT code", "energy_above_hull_meV_per_atom": 63, "magnetic_order": "none"}, "run_times": {"this_property": ["Our DFT code, r²SCAN single point with Bader charges (6 atoms, 392 k-points): 20 s on 4 vCPUs (Intel Xeon)."]}}